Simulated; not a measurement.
{"property": "formation energy and charge levels of a defect in a 2D semiconductor or insulator", "host": "monolayer WSi₂N₄ (MoSi₂N₄ type (α₁))", "formula": "WSi2N4", "defect": "an adatom of O", "symbol": "O_ad", "series": ["Adatoms on monolayer WSi₂N₄, with what is put in changing", "Monolayers with O as an adatom, with the host changing"], "method": "Plane-wave PAW DFT in our DFT code, on a free-standing monolayer that repeats only in its plane, with no symmetry and no vibrations. r²SCAN+rVV10 made 110 rough relaxations in a cell of 112 sites at one k-point, from different sites, remade bonds, random moves and net spins, and from the lowest neutral shapes among 120 relaxations in the learned potential PET-MAD and in another. r²SCAN+rVV10 relaxed the lowest few at each charge in the main cell of 252 sites at Γ, and HSE06, which has no dispersion here, relaxed the lowest few of those, and each charge's shape at the next. r²SCAN+rVV10 also tried HSE06's lowest. rev-vdW-DF2 relaxed only r²SCAN+rVV10's lowest, or failing that HSE06's. Each of these three functionals has its own lattice, which is held. Forces were brought under 0.025 eV/Å. The charges from −2 to +2 were tried. The screened hybrid is a single point on HSE06's structure. It is r²SCAN with a share of exact exchange that follows the sheet's calculated screening, from 11% at short range to 100% at long range. Spin–orbit coupling is only in the values that name it, which are single points with any moment along the normal. Each listed charge's lowest state in the main cell was tested by our DFT code's search for lower electronic states. A charged cell is corrected to a lone defect by our own form of the dielectric-slab correction (after Komsa and others, Phys. Rev. X 4, 031044), with r²SCAN+rVV10's static polarisabilities and the far atoms' potentials.", "lab_check_and_known_error": "This kind missed its lab check for levels, sites and ionisation energies, and passed it for the type of doping. The levels were measured by tunnelling in Mo and W dichalcogenides on substrates, while these sheets are free, and are themselves uncertain by 0.1 to 0.35 eV. With spin–orbit shifts added, HSE06's one-electron levels missed 21 measured depths by 0.30 eV on average (14% of the gap, against a mark of 10%), mostly by being shallower, and ordered 87% of clearly different pairs rightly. Its charge transition levels missed 12 by 0.29 eV (15%), the screened hybrid's by 0.27 (14%), and both ordered only 55% rightly. HSE06 had the measured type of doping in 24 of 26 cases, and the site, shape or spin in 10 of 14, some of them measured on thicker crystals, and two hosts' ionisation energies missed by 3% on average. Before doubtful measurements were set aside those were 25 of 29, 10 of 15 and, for three hosts, 6%. No formation energy was checked against a measurement. In r²SCAN+rVV10, and mostly in Mo and W dichalcogenides, a cell about twice as large moved formation energies and levels by 0.02 eV on average (under 1% of the mean energy or gap), though a shallow carrier's can move by 0.2. In that functional VASP repeated 49 formation energies to 0.02 eV on average (0.7% of their mean size), and 99 levels to under 0.01 eV (0.3% of the gap). In 59 cases from across this kind, a search with three times the starts found an HSE06 state that was over 0.1 eV lower (4% of a typical gap) at 10 of 195 charges, by up to 0.85 eV, though at none in a Mo or W dichalcogenide.", "definitions": "A defect counts as named while its guests stay near their sites and no other atom leaves its own by most of a bond. Other defects of the same atoms, such as swaps, weren't searched in full. Charge transition levels are thermodynamic, between the lowest shapes and spins found at each charge, and include the weakly screened energy of charging a sheet in vacuum. Of the band gaps, only the screened hybrid's and G₀W₀'s have that energy too, so a level just beyond another method's edge (a negative depth) can be inside a free sheet's gap. The screened hybrid's depths can be a few tenths of an eV too large, as its gap is mostly wider than G₀W₀'s and lacks spin–orbit coupling. A substrate or a dielectric would narrow the gap, and make donors and acceptors shallower. A carrier spreads over the cell if its mean weight on the outer half of the atoms is over 60% of that on all. A charge that is only such a carrier isn't counted, and a method that doesn't hold a charge has no value for its levels. A defect that is positive at mid-gap acts as a donor, and one that is negative as an acceptor, while a neutral one may still be a deep trap. There two charges are given where a level lies within 0.1 eV, and a neutral defect's spread carrier counts as given up. The screening length is 2π times the in-plane polarisability. One-electron levels are Kohn–Sham eigenvalues above that method's valence band, aligned by the far atoms with no charge correction. They're among the ten bands on either side of the last filled one, less those that spread over the cell. Without spin or spin–orbit coupling each holds two electrons. HSE06's solid reservoirs have r²SCAN+rVV10's cells, which are scaled to its own minimum unless they hold layers, chains or molecules. In a limit that is rich in one of the host's elements, the monolayer sets the other's, and no further compound is considered. A method in which the monolayer is unstable against its elements has no such limits. Heights count from the bent sheet, and nearest atoms are in Å from the defect's middle, with z along the normal. Moments are Hirshfeld's. A small v is a vacancy.", "notes": ["O_ad(-2) fits the model of its charge poorly, so its correction is less sure.", "At the charge +2, HSE06 didn't hold a further hole at the defect."], "host_values": {"lattice_constants_Å": {"HSE06": [2.889], "r²SCAN+rVV10": [2.892], "rev-vdW-DF2": [2.907]}, "bonds_in_HSE06_Å": {"Si–N": [1.73, 1.74], "W–N": [2.08]}, "band_gap_eV": {"HSE06": 2.64, "screened hybrid": 3.26, "r²SCAN+rVV10": 2.24, "rev-vdW-DF2": 2.08, "r²SCAN+rVV10 with spin–orbit coupling": 2.23, "G₀W₀ from r²SCAN, on HSE06's structure": 3.07}, "valence_band_from_the_vacuum_eV": {"HSE06": -5.48, "screened hybrid": -5.79, "r²SCAN+rVV10": -5.22, "rev-vdW-DF2": -5.35, "r²SCAN+rVV10 with spin–orbit coupling": -5.22}, "static_screening_length_in_r²SCAN+rVV10_Å": 46.8, "formation_energy_eV_per_formula_unit": {"HSE06": -7.08, "r²SCAN+rVV10": -7.95, "rev-vdW-DF2": -7.24}}, "formation_energy_when_neutral_eV": {"caution": "Some of these results are doubtful; see the notes after them.", "from O₂ gas": {"HSE06": 1.1, "r²SCAN+rVV10": 0.46, "rev-vdW-DF2": 0.27}, "notes_on_the_results": {"caution": ["In HSE06 the neutral adatom has moved one of the sheet's atoms 1.3 Å off its site, so this isn't a plain adatom's value."]}}, "energy_released_as_the_free_neutral_atom_joins_the_sheet_eV": {"HSE06": 1.61, "r²SCAN+rVV10": 2.37, "rev-vdW-DF2": 2.81}, "charge_with_the_Fermi_level_at_mid_gap": {"HSE06": "-1", "screened hybrid": "-1", "r²SCAN+rVV10": "-1", "rev-vdW-DF2": "-1"}, "charges_stable_within_the_gap": {"HSE06": [0, -1, -2], "screened hybrid": [0, -1, -2]}, "charge_transition_levels": [{"transition": "(+1/0)", "caution": "Some of these results are doubtful; see the notes after them.", "from_the_vacuum_eV": {"HSE06": -5.88, "screened hybrid": -5.84, "r²SCAN+rVV10": -5.83, "rev-vdW-DF2": -5.88, "r²SCAN+rVV10 with spin–orbit coupling": -5.79}, "above_the_valence_band_eV": {"HSE06": -0.4, "screened hybrid": -0.05, "r²SCAN+rVV10": -0.61, "rev-vdW-DF2": -0.54, "r²SCAN+rVV10 with spin–orbit coupling": -0.58}, "below_the_conduction_band_eV": {"HSE06": 3.04, "screened hybrid": 3.31, "r²SCAN+rVV10": 2.86, "rev-vdW-DF2": 2.62, "r²SCAN+rVV10 with spin–orbit coupling": 2.8}, "notes_on_the_results": {"caution": ["In HSE06 the neutral adatom has moved one of the sheet's atoms 1.3 Å off its site, so this isn't a plain adatom's value."]}}, {"transition": "(0/-1)", "caution": "Some of these results are doubtful; see the notes after them.", "from_the_vacuum_eV": {"HSE06": -4.93, "screened hybrid": -4.88, "r²SCAN+rVV10": -4.72, "rev-vdW-DF2": -4.83, "r²SCAN+rVV10 with spin–orbit coupling": -4.71}, "above_the_valence_band_eV": {"HSE06": 0.55, "screened hybrid": 0.91, "r²SCAN+rVV10": 0.5, "rev-vdW-DF2": 0.52, "r²SCAN+rVV10 with spin–orbit coupling": 0.5}, "below_the_conduction_band_eV": {"HSE06": 2.09, "screened hybrid": 2.35, "r²SCAN+rVV10": 1.74, "rev-vdW-DF2": 1.56, "r²SCAN+rVV10 with spin–orbit coupling": 1.73}, "notes_on_the_results": {"caution": ["In HSE06 the neutral adatom has moved one of the sheet's atoms 1.3 Å off its site, so this isn't a plain adatom's value."]}}, {"transition": "(-1/-2)", "from_the_vacuum_eV": {"HSE06": -3.89, "screened hybrid": -3.85, "r²SCAN+rVV10": -3.78, "rev-vdW-DF2": -3.92, "r²SCAN+rVV10 with spin–orbit coupling": -3.78}, "above_the_valence_band_eV": {"HSE06": 1.59, "screened hybrid": 1.94, "r²SCAN+rVV10": 1.44, "rev-vdW-DF2": 1.43, "r²SCAN+rVV10 with spin–orbit coupling": 1.44}, "below_the_conduction_band_eV": {"HSE06": 1.05, "screened hybrid": 1.32, "r²SCAN+rVV10": 0.8, "rev-vdW-DF2": 0.65, "r²SCAN+rVV10 with spin–orbit coupling": 0.79}}], "agreement_of_the_methods": "HSE06, r²SCAN+rVV10 and rev-vdW-DF2 agree on the sign of the formation energy from the elements, and span 0.83 eV, or 75% of the largest. HSE06, screened hybrid, r²SCAN+rVV10 and rev-vdW-DF2 agree on its charge at mid-gap. From the vacuum, the 4 functionals' (+1/0) levels span 0.05 eV, or 2% of HSE06's gap. From the vacuum, the 4 functionals' (0/-1) levels span 0.21 eV, or 8% of HSE06's gap. From the vacuum, the 4 functionals' (-1/-2) levels span 0.14 eV, or 5% of HSE06's gap.", "states": [{"charge": 1, "method": "HSE06", "net_spin_μB": 1, "structure": "One Si lies 1.03 Å outwards from a site of Si, with 1 O at 1.64 Å and 3 N at 1.75 Å. From it, that site's other neighbours are 1 N at 2.89 Å. One O lies 2.16 Å beyond the sheet's outer plane of atoms, in line with a site of Si along the normal, with 1 Si at 1.64 Å.", "largest_moments_μB": ["O 0.84", "N 0.08"], "Bader_charges_e": ["Si +3.21", "O -0.89"], "one_electron_levels_in_the_gap_eV": {"HSE06": ["0.32: up, empty, 52% on W, 41% on N, 7% on Si", "0.32: down, empty, 52% on W, 41% on N, 7% on Si", "0.63: down, empty, 80% on O, 13% on N, 6% on Si"], "r²SCAN+rVV10 with spin–orbit coupling": ["0.16 (×2): empty"]}, "charge_correction_eV": 1.0, "nearest_atoms": ["Si 0.00 -0.09 4.01", "O 0.00 0.19 5.62", "N 0.00 1.59 3.51", "N -1.45 -0.95 3.53", "N 1.45 -0.95 3.53", "N 0.00 -0.10 1.11", "Si 2.86 -0.11 2.98", "Si -2.86 -0.11 2.98", "Si 1.43 -2.58 2.97", "Si -1.43 -2.58 2.97", "Si 1.44 2.39 2.97", "Si -1.44 2.39 2.97"]}, {"charge": 0, "method": "HSE06", "net_spin_μB": 0, "structure": "One Si lies 1.31 Å outwards from a site of Si, with 1 O at 1.52 Å and 3 N at 1.83 Å. From it, that site's other neighbours are 1 N at 3.19 Å. One O lies 2.34 Å beyond the sheet's outer plane of atoms, in line with a site of Si along the normal, with 1 Si at 1.52 Å.", "Bader_charges_e": ["Si +3.16", "O -1.58"], "one_electron_levels_in_the_gap_eV": {"HSE06": ["0.44: empty, 49% on W, 44% on N, 6% on Si"], "r²SCAN+rVV10 with spin–orbit coupling": ["0.14 (×4): filled", "0.24 (×2): empty"]}, "nearest_atoms": ["Si 0.00 0.00 4.29", "O 0.00 0.00 5.81", "N 1.44 -0.83 3.52", "N -1.44 -0.83 3.52", "N 0.00 1.66 3.52", "N 0.00 0.00 1.09", "Si 1.43 -2.45 3.00", "Si 1.41 2.46 3.00", "Si 2.84 -0.01 3.00", "Si -1.43 -2.45 3.00", "Si -2.84 -0.01 3.00", "Si -1.41 2.46 3.00"], "next_states_found": [{"higher_by_eV": {"HSE06": 0.26}, "net_spin_μB": 2, "structure": "One Si lies 1.02 Å outwards from a site of Si, with 1 O at 1.64 Å and 3 N at 1.75 Å. From it, that site's other neighbours are 1 N at 2.86 Å. One O lies 2.15 Å beyond the sheet's outer plane of atoms, in line with a site of Si along the normal, with 1 Si at 1.64 Å."}, {"higher_by_eV": {"HSE06": 0.34}, "net_spin_μB": 2, "structure": "One Si lies 1.32 Å outwards from a site of Si, with 1 O at 1.52 Å and 3 N at 1.83 Å. From it, that site's other neighbours are 1 N at 3.19 Å. One O lies 2.35 Å beyond the sheet's outer plane of atoms, in line with a site of Si along the normal, with 1 Si at 1.52 Å."}]}, {"charge": -1, "method": "HSE06", "net_spin_μB": 1, "structure": "One Si lies 1.31 Å outwards from a site of Si, with 1 O at 1.53 Å and 3 N at 1.83 Å. From it, that site's other neighbours are 1 N at 3.18 Å. One O lies 2.35 Å beyond the sheet's outer plane of atoms, in line with a site of Si along the normal, with 1 Si at 1.53 Å.", "largest_moments_μB": ["N 0.27", "W 0.06", "W 0.06", "W 0.06"], "Bader_charges_e": ["Si +3.17", "O -1.60"], "one_electron_levels_in_the_gap_eV": {"HSE06": ["0.78: down, empty, 52% on N, 43% on W, 5% on Si"], "r²SCAN+rVV10 with spin–orbit coupling": ["0.18: filled", "0.42: empty"]}, "charge_correction_eV": 1.43, "nearest_atoms": ["Si 0.00 0.00 4.29", "O 0.00 0.00 5.82", "N -1.44 -0.83 3.54", "N 1.44 -0.83 3.54", "N 0.00 1.67 3.54", "N 0.00 0.00 1.12", "Si -1.41 2.46 3.00", "Si 1.42 -2.45 3.00", "Si 2.84 -0.01 3.00", "Si 1.41 2.46 3.00", "Si -2.84 -0.01 3.00", "Si -1.43 -2.45 3.00"]}, {"charge": -2, "method": "HSE06", "net_spin_μB": 0, "structure": "One Si lies 1.31 Å outwards from a site of Si, with 1 O at 1.53 Å and 3 N at 1.83 Å. From it, that site's other neighbours are 1 N at 3.14 Å. One O lies 2.35 Å beyond the sheet's outer plane of atoms, in line with a site of Si along the normal, with 1 Si at 1.53 Å.", "Bader_charges_e": ["Si +3.17", "O -1.61"], "one_electron_levels_in_the_gap_eV": {"HSE06": ["0.44: filled, 47% on N, 47% on W, 5% on Si"], "r²SCAN+rVV10 with spin–orbit coupling": ["0.45 (×2): filled"]}, "charge_correction_eV": 5.13, "nearest_atoms": ["Si 0.00 0.00 4.29", "O 0.00 0.00 5.82", "N 1.45 -0.84 3.57", "N 0.00 1.68 3.57", "N -1.45 -0.84 3.57", "N 0.00 0.00 1.15", "Si -1.41 2.46 3.00", "Si 1.42 -2.45 3.00", "Si 2.83 -0.01 3.00", "Si 1.41 2.46 3.00", "Si -2.83 -0.01 3.00", "Si -1.42 -2.45 3.00"]}], "lowest_neutral_shapes_of_the_search": [{"method": "r²SCAN+rVV10, roughly, in the small cell", "above_the_lowest_eV": 0.0, "net_spin_μB": 0, "structure": "One Si lies 1.29 Å outwards from a site of Si, with 1 O at 1.53 Å and 3 N at 1.82 Å. From it, that site's other neighbours are 1 N at 3.16 Å. One O lies 2.33 Å beyond the sheet's outer plane of atoms, in line with a site of Si along the normal, with 1 Si at 1.53 Å."}, {"method": "r²SCAN+rVV10, roughly, in the small cell", "above_the_lowest_eV": 0.38, "net_spin_μB": 0, "structure": "One O lies 1.14 Å beyond the sheet's outer plane of atoms, with 1 N at 1.48 Å and 1 Si at 1.75 Å."}, {"method": "r²SCAN+rVV10, roughly, in the small cell", "above_the_lowest_eV": 1.54, "net_spin_μB": 0, "structure": "One Si lies 1.00 Å outwards and 0.21 Å sideways from a site of Si, with 3 N at 1.73, 1.75 and 1.81 Å, 1 O at 1.74 Å and 1 Si at 2.48 Å. From it, that site's other neighbours are 1 N at 2.86 Å. One Si lies 0.99 Å outwards and 0.21 Å sideways from a site of Si, with 3 N at 1.73, 1.75 and 1.81 Å, 1 O at 1.74 Å and 1 Si at 2.48 Å. From it, that site's other neighbours are 1 N at 2.85 Å. One O lies 1.71 Å beyond the sheet's outer plane of atoms, bridging two atoms, with 2 Si at 1.74 Å. Those two sites are 2.89 Å apart, in one plane of atoms."}], "run_times": ["r²SCAN+rVV10 single point in our DFT code (112 atoms): 21 s on 4 vCPUs (AMD EPYC).", "r²SCAN+rVV10 rough relaxations of the search, up to eight in turn, in our DFT code, 18 runs (113 atoms): 85 to 4,385 s each on 4 vCPUs (AMD EPYC, Intel Xeon).", "relaxations with a learned potential, and not DFT (113 atoms): 12 s on one shared H100.", "relaxations with the learned potential PET-MAD, and not DFT (113 atoms): 203 s on 16 vCPUs (Intel Xeon).", "r²SCAN+rVV10 single point in our DFT code, 6 runs (252 to 253 atoms): 49 to 394 s each on 16 vCPUs (AMD EPYC, Intel Xeon).", "r²SCAN+rVV10 relaxation in our DFT code, 8 runs (253 atoms): 88 to 1,057 s each on 16 vCPUs (AMD EPYC, Intel Xeon).", "HSE06 single point in our DFT code (252 atoms): 15 s on one H200.", "HSE06 relaxation in our DFT code, 4 runs (253 atoms): 483 to 3,752 s each on 16 vCPUs (AMD EPYC, Intel Xeon).", "HSE06 relaxation in our DFT code, 4 runs (253 atoms): 21 to 100 s each on one H100.", "HSE06 search for a lower electronic state in our DFT code, 4 runs (253 atoms): 56 to 96 s each on one H100.", "r²SCAN+rVV10 search for a lower electronic state in our DFT code, 4 runs (253 atoms): 229 to 1,024 s each on 16 vCPUs (AMD EPYC, Intel Xeon).", "screened hybrid single point in our DFT code (252 atoms): 31 s on one H200.", "screened hybrid single point with a search for a lower electronic state in our DFT code, 4 runs (253 atoms): 64 to 157 s each on one H100.", "rev-vdW-DF2 single point in our DFT code (252 atoms): 57 s on 16 vCPUs (AMD EPYC).", "rev-vdW-DF2 relaxation with a search for a lower electronic state in our DFT code, 4 runs (253 atoms): 106 to 836 s each on 16 vCPUs (AMD EPYC, Intel Xeon).", "r²SCAN+rVV10 spin–orbit single point in our DFT code (252 atoms): 18 s on one H200.", "r²SCAN+rVV10 spin–orbit single point with a search for a lower electronic state in our DFT code, 4 runs (253 atoms): 29 to 64 s each on one H100."]}